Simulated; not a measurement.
{"material": "amorphous SiO₂/largely crystalline HfO₂ with an oxide layer of Tb", "family": "dipole layers between amorphous silica and largely crystalline hafnia", "design": {"dopant": "Tb", "codopant": null, "share": 50}, "added_cations_1e14_per_cm2": {"Tb": 7.26}, "method": "Learned potentials made this structure. NEP89 quenched the two films, and PET-MAD relaxed them, and then, with every mass set to 25 u, melted the middle of the stack at 5000 K, held it at 3200 K for 4.5 ps, cooled it to 1400 K in 9 ps and then to 100 K, and relaxed it. r²SCAN in our DFT code at 500 eV (PAW, Γ point, dipole correction) then relaxed it for up to 12 steps, towards 0.12 eV/Å. Atoms tagged 0 stayed where the potentials put them, and those tagged 2 moved as one body. The undoped stacks' and crystalline oxides' values were calculated beforehand in our DFT code, with the same PAW files. A threshold shift is the vacuum step of a blank, which is the same stack with a layer of HfO₂, less this stack's. The learned potential is poor for open 4f shells, so it melted Y in place of Tb, and only the DFT relaxation tells the two apart. There Tb is trivalent, with its 4f electrons held in the core, so their levels are left out of the gap.", "check_against_measurements": "This method missed its check: for six elements, differences between mean shifts were 0.32 V off, where 0.25 was allowed and predicting no change gives 0.44. That supports a large change's direction, and not its size. The other quantities are unchecked. No measured shift was compared for Tb.", "limits": "There is no silicon channel, gate metal or fixed charge, and the layer was put at the interface by hand. The potentials have no explicit long-range electrostatics. PET-MAD's energies favour large dipoles more than r²SCAN's do, so it probably exaggerates differences between layers. The slab's free faces can set its gap. The melt's height is fixed by an assumed volume for each oxide, which the added thickness mostly repeats.", "note": "This is one small glass. Its step scatters from glass to glass by 0.6 to 1.2 V, depending on the layer, so only the mean of many is a prediction. A state's shares are as our DFT code divides it among the atoms, and another division would give other shares.", "caution": "Some of these results are doubtful; see the notes after them.", "zero_of_the_shifts": "The blank only adds HfO₂ to HfO₂, which should shift nothing, yet its vacuum step lies 0.26 ± 0.05 V from that of the stack with no layer, for an unknown cause. So the zero of these shifts is unsure by about that much, and those from the blank were mostly more negative than the measured ones.", "threshold_shift_of_all_cells_V": {"mean": -0.387, "standard_error": 0.08, "cells": 128, "mean_from_the_stack_with_no_layer": -0.123}, "r2SCAN": {"vacuum_step_hafnia_less_silica_eV": -1.196, "slab_gap_eV": 3.259, "highest_filled_state_shares": {"O": 0.92, "Si": 0.08, "Hf": 0.0, "Tb": 0.0}, "lowest_empty_state_shares": {"O": 0.4, "Si": 0.0, "Hf": 0.59, "Tb": 0.01}, "threshold_shift_V": 0.742, "largest_force_left_eV_per_angstrom": 0.084, "dopants": {"Tb": {"effective_coordination_number": 5.24, "oxygen_bond_angstrom": 2.275, "share_of_its_oxygens_on_Si": 0.63, "share_of_its_oxygens_on_Hf": 0.37}}, "Si_O_Si_bridges": 38, "oxygens_on_one_Si": 20, "O_O_bonds": 0}, "structure_from_the_learned_potentials": {"cell_angstrom": [10.5, 10.5, 30.0], "elements": "O O Si Si Si O O O Si O O Si O O Si O Si O Si Si O O O O O Si O Si O O O O Si O Si Si O O Si O O O O Si O O O O O O Si O O Si O O O O O O Si O Si O Si Si O O O Si Si O O O O O O O Hf O O Hf O Hf O Hf Hf O Hf O Hf Hf O O Hf O O O Hf O O O O O O Hf O O Hf O O Hf O O Hf O Hf O Hf O Hf Hf Hf O Hf O Hf O O O Hf O O O O O O O O O Hf O O Hf O Tb O O Tb O O O Tb O Tb O Tb O Tb O O O Tb Tb", "tags": "11100011100110011011101000011110000000100010011110101111001111101011100022111121112122111221121122212221122111211111211112212211121212112211111211111111111111111111", "positions_angstrom": [[6.102, 0.406, 11.294], [9.359, 0.894, 10.96], [0.964, 6.47, 11.268], [5.177, 0.056, 7.172], [10.236, 8.836, 7.558], [8.065, 0.122, 8.871], [2.729, 5.338, 16.765], [1.465, 10.26, 10.721], [9.004, 2.38, 11.631], [1.141, 4.42, 7.951], [4.697, 5.555, 5.991], [1.393, 3.303, 11.811], [4.737, 1.154, 17.456], [2.021, 5.082, 5.587], [1.091, 3.98, 6.385], [1.76, 7.743, 11.961], [7.484, 3.028, 14.189], [6.965, 6.523, 7.135], [9.099, 10.126, 9.985], [4.813, 4.196, 9.717], [1.21, 6.469, 9.688], [5.476, 10.496, 8.735], [8.149, 6.797, 9.573], [4.266, 1.364, 6.773], [8.49, 2.088, 7.142], [3.159, 6.142, 6.117], [2.283, 10.496, 5.801], [5.226, 0.978, 10.072], [10.494, 2.637, 12.464], [1.509, 2.452, 10.411], [5.213, 5.064, 10.986], [9.384, 10.019, 6.762], [2.674, 8.983, 6.315], [4.204, 9.258, 6.892], [2.622, 1.268, 6.785], [8.585, 3.684, 6.798], [8.774, 4.814, 7.979], [2.877, 6.382, 7.704], [2.194, 1.036, 9.973], [6.706, 0.15, 6.566], [2.934, 7.616, 5.433], [1.292, 8.655, 7.146], [0.211, 9.647, 12.923], [8.154, 0.487, 7.293], [1.854, 2.555, 6.206], [8.42, 9.015, 11.0], [3.183, 4.533, 9.524], [8.038, 4.715, 17.146], [1.296, 7.774, 15.059], [9.471, 7.399, 7.365], [3.984, 4.905, 15.759], [7.084, 4.106, 6.208], [9.367, 6.208, 15.297], [4.946, 10.259, 16.531], [5.245, 2.6, 9.794], [6.718, 2.249, 15.405], [10.009, 3.853, 5.952], [5.543, 4.683, 8.355], [6.443, 9.728, 16.581], [9.913, 6.881, 11.648], [8.45, 7.352, 11.03], [4.082, 5.964, 14.561], [1.609, 9.442, 12.118], [2.164, 1.002, 8.345], [9.145, 4.741, 15.938], [2.068, 5.464, 8.768], [2.649, 2.986, 12.708], [3.673, 0.798, 10.519], [6.601, 4.216, 13.663], [8.352, 6.4, 7.997], [6.032, 5.204, 6.881], [10.206, 9.215, 9.138], [9.414, 3.258, 22.922], [1.908, 10.119, 22.304], [10.132, 1.694, 21.018], [8.463, 3.577, 10.857], [3.94, 9.023, 16.972], [7.683, 8.806, 20.859], [3.35, 8.519, 22.752], [8.491, 9.506, 14.402], [7.638, 4.308, 20.817], [6.084, 7.277, 20.555], [9.992, 8.603, 24.567], [6.037, 3.518, 21.892], [1.938, 1.524, 24.228], [3.119, 1.483, 22.566], [3.586, 8.537, 18.968], [5.055, 5.604, 21.687], [3.67, 1.693, 19.246], [4.168, 3.301, 22.718], [8.725, 1.34, 22.718], [8.851, 8.307, 19.156], [0.166, 0.775, 18.741], [6.849, 4.675, 23.463], [6.078, 10.35, 21.591], [9.864, 3.296, 18.963], [9.804, 6.953, 22.681], [7.251, 7.666, 24.493], [5.976, 6.539, 23.542], [9.432, 1.055, 16.196], [9.919, 10.094, 22.427], [1.543, 3.475, 22.429], [2.019, 8.571, 24.382], [6.832, 2.141, 22.924], [2.819, 8.11, 20.838], [0.665, 6.845, 24.142], [1.762, 6.734, 22.443], [2.206, 1.729, 20.77], [3.57, 5.119, 18.627], [10.048, 6.431, 18.879], [1.931, 4.95, 24.451], [8.392, 9.9, 16.44], [0.106, 8.629, 20.169], [8.242, 10.149, 18.526], [8.621, 4.934, 19.129], [4.847, 1.495, 20.88], [8.758, 5.162, 22.683], [7.518, 6.742, 19.207], [0.879, 3.374, 20.407], [8.135, 1.915, 13.084], [1.071, 6.777, 20.419], [3.062, 5.095, 22.743], [0.55, 3.307, 24.123], [2.142, 3.068, 18.656], [8.421, 8.462, 23.088], [9.934, 1.342, 24.41], [0.841, 0.031, 20.489], [10.227, 5.055, 20.941], [5.272, 9.158, 19.915], [7.418, 10.256, 23.086], [5.923, 3.05, 17.074], [9.955, 5.133, 24.463], [9.45, 8.362, 17.13], [5.435, 8.31, 22.305], [7.451, 6.722, 22.096], [2.098, 7.04, 18.628], [3.98, 6.686, 23.804], [4.346, 10.443, 22.99], [7.616, 1.035, 20.827], [2.394, 5.036, 20.442], [8.699, 1.466, 19.27], [4.028, 3.293, 15.522], [4.671, 6.695, 19.134], [0.726, 10.192, 24.016], [5.176, 8.131, 13.262], [0.724, 6.631, 16.816], [1.204, 4.954, 11.773], [0.11, 4.429, 16.592], [9.921, 7.806, 13.94], [2.767, 9.948, 13.106], [8.898, 3.585, 14.83], [4.711, 3.461, 18.926], [6.717, 9.468, 12.747], [2.663, 10.341, 19.212], [0.636, 2.302, 17.077], [7.291, 2.532, 18.372], [3.297, 1.646, 14.177], [1.417, 1.529, 15.183], [10.121, 0.965, 14.079], [7.478, 7.18, 12.291], [5.175, 4.978, 16.926], [4.532, 10.48, 14.99], [3.474, 8.364, 14.558], [5.644, 5.919, 12.821]]}, "structure_after_r2SCAN": {"cell_angstrom": [10.5, 10.5, 30.0], "elements": "O O Si Si Si O O O Si O O Si O O Si O Si O Si Si O O O O O Si O Si O O O O Si O Si Si O O Si O O O O Si O O O O O O Si O O Si O O O O O O Si O Si O Si Si O O O Si Si O O O O O O O Hf O O Hf O Hf O Hf Hf O Hf O Hf Hf O O Hf O O O Hf O O O O O O Hf O O Hf O O Hf O O Hf O Hf O Hf O Hf Hf Hf O Hf O Hf O O O Hf O O O O O O O O O Hf O O Hf O Tb O O Tb O O O Tb O Tb O Tb O Tb O O O Tb Tb", "tags": "11100011100110011011101000011110000000100010011110101111001111101011100022111121112122111221121122212221122111211111211112212211121212112211111211111111111111111111", "positions_angstrom": [[6.069, 0.37, 11.316], [9.458, 0.831, 10.922], [0.993, 6.389, 11.239], [5.177, 0.056, 7.172], [10.236, 8.836, 7.558], [8.065, 0.122, 8.871], [2.844, 4.94, 16.626], [1.525, 10.156, 10.686], [9.027, 2.297, 11.576], [1.141, 4.42, 7.951], [4.697, 5.555, 5.991], [1.379, 3.229, 11.811], [4.879, 0.822, 17.293], [2.021, 5.082, 5.587], [1.091, 3.98, 6.385], [1.861, 7.612, 11.909], [7.55, 2.743, 14.124], [6.965, 6.523, 7.135], [9.09, 10.09, 9.971], [4.805, 4.153, 9.69], [1.179, 6.448, 9.66], [5.476, 10.496, 8.735], [8.142, 6.788, 9.574], [4.266, 1.364, 6.773], [8.49, 2.088, 7.142], [3.159, 6.142, 6.117], [2.283, 10.496, 5.801], [5.218, 0.953, 10.077], [10.482, 2.573, 12.446], [1.5, 2.385, 10.412], [5.241, 4.953, 10.986], [9.384, 10.019, 6.762], [2.674, 8.983, 6.315], [4.204, 9.258, 6.892], [2.622, 1.268, 6.785], [8.585, 3.684, 6.798], [8.774, 4.814, 7.979], [2.877, 6.382, 7.704], [2.195, 0.983, 9.969], [6.706, 0.15, 6.566], [2.934, 7.616, 5.433], [1.292, 8.655, 7.146], [0.281, 9.464, 12.872], [8.154, 0.487, 7.293], [1.854, 2.555, 6.206], [8.4, 8.989, 10.989], [3.181, 4.534, 9.528], [8.133, 4.31, 17.002], [1.365, 7.484, 14.931], [9.471, 7.399, 7.365], [4.123, 4.578, 15.628], [7.084, 4.106, 6.208], [9.448, 5.84, 15.15], [5.109, 9.952, 16.356], [5.224, 2.56, 9.74], [6.838, 1.876, 15.301], [10.009, 3.853, 5.952], [5.543, 4.683, 8.355], [6.595, 9.404, 16.504], [9.962, 6.862, 11.603], [8.487, 7.334, 11.023], [4.209, 5.71, 14.495], [1.67, 9.295, 12.057], [2.164, 1.002, 8.345], [9.256, 4.383, 15.802], [2.068, 5.464, 8.768], [2.623, 2.914, 12.722], [3.671, 0.796, 10.551], [6.702, 4.006, 13.745], [8.352, 6.4, 7.997], [6.032, 5.204, 6.881], [10.206, 9.215, 9.138], [9.624, 2.845, 22.763], [2.118, 9.706, 22.144], [10.344, 1.293, 20.864], [8.463, 3.487, 10.81], [4.078, 8.726, 16.787], [7.878, 8.393, 20.699], [3.56, 8.106, 22.593], [8.567, 9.332, 14.334], [7.845, 3.886, 20.654], [6.271, 6.864, 20.396], [10.202, 8.189, 24.408], [6.246, 3.097, 21.745], [2.148, 1.111, 24.069], [3.329, 1.069, 22.406], [3.792, 8.147, 18.801], [5.264, 5.194, 21.528], [3.873, 1.316, 19.104], [4.378, 2.888, 22.559], [8.935, 0.926, 22.559], [9.043, 7.896, 19.004], [0.39, 0.401, 18.594], [7.059, 4.262, 23.304], [6.292, 9.94, 21.434], [10.062, 2.913, 18.815], [10.015, 6.539, 22.522], [7.461, 7.252, 24.334], [6.186, 6.126, 23.383], [9.578, 0.762, 16.165], [10.129, 9.68, 22.268], [1.753, 3.061, 22.27], [2.229, 8.157, 24.223], [7.038, 1.726, 22.772], [3.02, 7.718, 20.675], [0.875, 6.432, 23.983], [1.972, 6.321, 22.284], [2.415, 1.337, 20.62], [3.73, 4.735, 18.474], [10.229, 6.039, 18.74], [2.141, 4.536, 24.292], [8.541, 9.602, 16.374], [0.305, 8.237, 19.996], [8.455, 9.763, 18.439], [8.801, 4.538, 18.981], [5.054, 1.082, 20.722], [8.968, 4.749, 22.524], [7.706, 6.333, 19.051], [1.07, 2.974, 20.268], [8.133, 1.709, 12.947], [1.274, 6.386, 20.271], [3.272, 4.682, 22.584], [0.76, 2.894, 23.964], [2.353, 2.706, 18.53], [8.631, 8.049, 22.929], [10.144, 0.929, 24.251], [1.07, -0.372, 20.309], [10.424, 4.654, 20.796], [5.473, 8.753, 19.751], [7.628, 9.842, 22.927], [6.107, 2.746, 16.972], [10.165, 4.72, 24.304], [9.582, 7.995, 16.949], [5.645, 7.897, 22.146], [7.658, 6.312, 21.936], [2.293, 6.657, 18.472], [4.19, 6.272, 23.644], [4.556, 10.03, 22.831], [7.825, 0.634, 20.678], [2.587, 4.652, 20.298], [8.906, 1.096, 19.128], [4.196, 2.976, 15.368], [4.848, 6.304, 18.992], [0.936, 9.779, 23.857], [5.218, 7.908, 13.14], [0.872, 6.265, 16.664], [1.189, 4.879, 11.752], [0.212, 4.085, 16.472], [9.931, 7.593, 13.899], [2.856, 9.764, 13.026], [9.021, 3.187, 14.734], [4.909, 3.095, 18.807], [6.677, 9.393, 12.792], [2.876, 9.948, 19.074], [0.849, 1.971, 16.94], [7.468, 2.14, 18.246], [3.419, 1.39, 13.964], [1.546, 1.216, 15.004], [10.14, 0.787, 13.986], [7.597, 7.105, 12.331], [5.299, 4.653, 16.813], [4.775, 10.191, 14.794], [3.525, 8.101, 14.445], [5.811, 5.741, 12.806]]}, "notes_on_the_results": {"known_limit": "Where our DFT code holds a lanthanide's 4f shell in the core, it uses pslibrary's PAW files with an added f projector. That projector was set by agreement with VASP, so a repeat in VASP isn't wholly independent. "}, "run_times": ["melt and quench of 2 cells with the learned potential PET-MAD, 64 runs (164 atoms): 2,140 to 5,360 s each on 4 vCPUs (AMD EPYC, Intel Xeon).", "r²SCAN relaxation in our DFT code, 128 runs (164 atoms): 125 to 1,209 s each on 16 vCPUs (AMD EPYC, Intel Xeon).", "HSE06 single point in our DFT code, 4 runs (164 atoms): 485 to 1,834 s each on 16 vCPUs (AMD EPYC, Intel Xeon)."]}